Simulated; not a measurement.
{"material": "amorphous SiO₂/largely crystalline HfO₂ with an oxide layer of 50% Gd and 50% Sm", "family": "dipole layers between amorphous silica and largely crystalline hafnia", "design": {"dopant": "Sm", "codopant": "Gd", "share": 50}, "added_cations_1e14_per_cm2": {"Gd": 3.63, "Sm": 3.63}, "method": "Learned potentials made this structure. NEP89 quenched the two films, and PET-MAD relaxed them, and then, with every mass set to 25 u, melted the middle of the stack at 5000 K, held it at 3200 K for 4.5 ps, cooled it to 1400 K in 9 ps and then to 100 K, and relaxed it. r²SCAN in VASP at 420 eV (PAW, Γ point, dipole correction) then relaxed it for up to 12 steps, towards 0.12 eV/Å. Atoms tagged 0 stayed where the potentials put them, and those tagged 2 moved as one body. A threshold shift is the vacuum step of a blank, which is the same stack with a layer of HfO₂, less this stack's. The learned potential is poor for open 4f shells, so it melted Y in place of Gd, and only the DFT relaxation tells the two apart. There Gd is trivalent, with its 4f electrons held in the core, so their levels are left out of the gap. The learned potential is poor for open 4f shells, so it melted Y in place of Sm, and only the DFT relaxation tells the two apart. There Sm is trivalent, with its 4f electrons held in the core, so their levels are left out of the gap. Our DFT code has no PAW file of Eu, Gd or Yb with 4f in the core, so VASP calculated these cells. The undoped ones are our DFT code's.", "check_against_measurements": "This method missed its check: for six elements, differences between mean shifts were 0.32 V off, where 0.25 was allowed and predicting no change gives 0.44. That supports a large change's direction, and not its size. The other quantities are unchecked. Measured with Gd alone, in other stacks: about −0.35 V from a cap of unknown dose, though +0.11 V without the gate's silicon overlayer (Caraveo-Frescas et al., Applied Physics Letters, 2012). No measured shift was compared for Sm.", "limits": "There is no silicon channel, gate metal or fixed charge, and the layer was put at the interface by hand. The potentials have no explicit long-range electrostatics. PET-MAD's energies favour large dipoles more than r²SCAN's do, so it probably exaggerates differences between layers. The slab's free faces can set its gap. The melt's height is fixed by an assumed volume for each oxide, which the added thickness mostly repeats.", "note": "This is one small glass. Its step scatters from glass to glass by 0.6 to 1.2 V, depending on the layer, so only the mean of many is a prediction. A state's shares are of its weight inside VASP's PAW spheres, and another division would give other shares.", "caution": "Some of these results are doubtful; see the notes after them.", "zero_of_the_shifts": "The blank only adds HfO₂ to HfO₂, which should shift nothing, yet its vacuum step lies 0.26 ± 0.05 V from that of the stack with no layer, for an unknown cause. So the zero of these shifts is unsure by about that much, and those from the blank were mostly more negative than the measured ones.", "threshold_shift_of_all_cells_V": {"mean": -0.564, "standard_error": 0.083, "cells": 127, "mean_from_the_stack_with_no_layer": -0.296}, "r2SCAN": {"vacuum_step_hafnia_less_silica_eV": -0.701, "slab_gap_eV": 4.203, "highest_filled_state_shares": {"Si": 0.0, "O": 0.89, "Hf": 0.05, "Gd": 0.05, "Sm": 0.02}, "lowest_empty_state_shares": {"Si": 0.01, "O": 0.18, "Hf": 0.67, "Gd": 0.1, "Sm": 0.04}, "threshold_shift_V": -1.212, "largest_force_left_eV_per_angstrom": 0.233, "dopants": {"Gd": {"effective_coordination_number": 5.58, "oxygen_bond_angstrom": 2.294, "share_of_its_oxygens_on_Si": 0.27, "share_of_its_oxygens_on_Hf": 0.73}, "Sm": {"effective_coordination_number": 6.04, "oxygen_bond_angstrom": 2.351, "share_of_its_oxygens_on_Si": 0.58, "share_of_its_oxygens_on_Hf": 0.42}}, "Si_O_Si_bridges": 41, "oxygens_on_one_Si": 14, "O_O_bonds": 0}, "structure_from_the_learned_potentials": {"cell_angstrom": [10.5, 10.5, 29.0], "elements": "Si Si O O O O Si Si O Si Si Si O O Si O O O O O Si Si Si O Si Si O O Si Si O Si O O O O O Si Si O O O O O O O O O O O Si O Si O O O Si O O O Si O O O O O O O O Si Si O O O O O O O O Hf Hf O Hf Hf O O Hf O O Hf Hf O O O Hf O O O O O O O Hf O O Hf Hf Hf Hf O O Hf Hf O O O Hf Hf O O O O O O Hf O O Hf Hf O O O O Hf O O Hf O O O Hf O Hf O O O Gd Sm Gd Sm Sm O O Sm O O O Gd O O Gd O O O", "tags": "01010001011101111101010101100000111011110001101110110101101000011001101012222211222222211221121212121111111222211221222111212212121221111122111111111111111111111111", "positions_angstrom": [[0.085, 1.847, 6.244], [1.165, 8.279, 9.307], [5.733, 1.923, 8.907], [1.635, 1.91, 10.828], [9.48, 2.924, 5.613], [9.494, 8.159, 6.184], [8.336, 3.964, 6.24], [1.779, 7.678, 15.766], [6.788, 7.422, 5.954], [2.863, 2.934, 11.174], [6.8, 1.836, 10.124], [3.992, 0.764, 13.059], [6.843, 3.628, 5.665], [3.423, 7.56, 11.92], [3.498, 8.837, 10.948], [2.254, 4.29, 11.71], [4.877, 8.031, 14.135], [8.499, 9.531, 12.355], [8.656, 5.58, 6.136], [6.974, 0.437, 10.991], [0.212, 9.227, 6.535], [0.107, 2.296, 11.195], [4.4, 2.756, 8.512], [2.13, 7.537, 14.132], [8.275, 7.118, 6.616], [8.796, 7.71, 9.669], [1.976, 9.165, 10.434], [4.267, 8.167, 5.173], [3.259, 9.254, 5.923], [3.869, 7.798, 8.291], [1.657, 8.867, 5.812], [5.261, 3.991, 5.926], [9.783, 0.898, 11.16], [7.461, 7.416, 13.522], [5.64, 3.855, 13.811], [4.216, 2.88, 5.301], [4.202, 10.024, 11.843], [6.931, 3.558, 12.777], [3.627, 7.281, 13.497], [3.674, 3.286, 9.812], [1.594, 2.156, 5.695], [10.28, 0.24, 6.048], [2.362, 7.375, 8.719], [4.495, 8.327, 9.728], [2.708, 0.475, 13.939], [8.092, 7.309, 8.236], [8.205, 1.701, 9.308], [3.874, 2.128, 12.177], [8.041, 6.972, 10.898], [3.715, 9.208, 7.494], [8.26, 6.479, 12.47], [8.671, 9.331, 9.762], [5.203, 6.975, 5.852], [7.913, 5.876, 16.134], [8.313, 3.641, 7.82], [6.6, 2.991, 11.259], [8.561, 10.369, 10.997], [0.012, 2.103, 7.846], [10.407, 7.378, 9.819], [4.516, 6.73, 7.292], [3.172, 1.799, 5.972], [5.078, 5.465, 5.226], [3.427, 1.845, 7.583], [3.138, 3.737, 15.142], [10.008, 3.333, 10.052], [3.462, 0.288, 5.416], [4.916, 3.97, 7.538], [7.87, 2.565, 13.618], [7.704, 4.961, 12.542], [9.313, 2.744, 8.714], [4.361, 4.632, 14.57], [0.502, 9.185, 8.154], [5.49, 9.745, 16.814], [4.28, 4.113, 22.014], [1.803, 2.357, 23.772], [4.612, 5.862, 23.826], [9.862, 2.355, 23.827], [1.803, 5.86, 23.773], [5.101, 5.486, 15.739], [6.766, 7.723, 19.63], [3.169, 9.359, 22.299], [7.052, 9.361, 23.771], [5.757, 7.608, 23.401], [0.506, 4.104, 23.402], [4.28, 0.61, 22.015], [1.752, 7.61, 21.814], [0.505, 7.606, 23.4], [0.402, 5.983, 19.568], [10.464, 3.012, 12.63], [0.508, 0.605, 23.402], [8.42, 9.358, 22.299], [0.123, 4.211, 14.824], [2.758, 4.085, 18.035], [9.532, 0.607, 22.014], [4.121, 5.822, 18.614], [7.002, 7.606, 21.814], [2.988, 9.292, 20.12], [1.803, 9.358, 23.772], [0.045, 4.17, 17.824], [7.054, 5.861, 23.774], [7.959, 4.048, 18.161], [0.716, 2.098, 16.299], [6.726, 4.175, 19.77], [5.35, 4.219, 18.172], [7.839, 0.762, 17.915], [1.466, 7.695, 19.763], [1.39, 4.117, 19.651], [3.169, 5.862, 22.299], [5.755, 0.608, 23.402], [4.611, 9.358, 23.826], [7.05, 2.358, 23.771], [6.678, 0.602, 16.163], [9.212, 2.469, 18.161], [9.863, 5.856, 23.824], [1.752, 4.109, 21.816], [5.597, 9.511, 19.482], [8.419, 2.356, 22.3], [8.42, 5.856, 22.299], [4.609, 2.362, 23.827], [5.569, 5.922, 20.015], [2.914, 2.493, 20.072], [8.061, 9.345, 20.246], [9.53, 4.104, 22.015], [8.172, 2.357, 20.083], [3.169, 2.361, 22.299], [7.002, 0.608, 21.815], [3.129, 0.63, 17.91], [5.754, 4.11, 23.403], [9.723, 2.334, 14.519], [7.0, 4.11, 21.816], [8.074, 5.848, 20.077], [1.752, 0.611, 21.814], [9.53, 7.607, 22.012], [3.996, 9.141, 18.132], [5.256, 7.4, 17.968], [2.894, 5.65, 20.206], [6.971, 0.489, 19.738], [10.21, 0.411, 14.434], [4.281, 7.61, 22.012], [9.862, 9.356, 23.826], [4.19, 2.416, 18.31], [0.499, 9.219, 19.102], [1.451, 4.057, 16.307], [5.632, 2.132, 19.628], [7.827, 7.748, 17.991], [0.29, 2.316, 19.452], [9.161, 6.033, 18.04], [6.471, 7.525, 16.019], [0.978, 5.178, 13.085], [6.338, 9.364, 13.003], [1.606, 0.161, 15.685], [3.663, 5.656, 13.527], [8.429, 2.392, 16.129], [9.4, 8.814, 14.193], [5.4, 0.633, 13.876], [2.812, 7.411, 18.342], [9.828, 6.654, 12.889], [1.579, 0.541, 19.632], [0.404, 8.546, 15.774], [5.438, 2.108, 16.64], [6.806, 4.05, 16.216], [1.601, 6.15, 16.248], [7.487, 9.552, 15.037], [2.853, 8.793, 16.309]]}, "structure_after_r2SCAN": {"cell_angstrom": [10.5, 10.5, 29.0], "elements": "Si Si O O O O Si Si O Si Si Si O O Si O O O O O Si Si Si O Si Si O O Si Si O Si O O O O O Si Si O O O O O O O O O O O Si O Si O O O Si O O O Si O O O O O O O O Si Si O O O O O O O O Hf Hf O Hf Hf O O Hf O O Hf Hf O O O Hf O O O O O O O Hf O O Hf Hf Hf Hf O O Hf Hf O O O Hf Hf O O O O O O Hf O O Hf Hf O O O O Hf O O Hf O O O Hf O Hf O O O Gd Sm Gd Sm Sm O O Sm O O O Gd O O Gd O O O", "tags": "01010001011101111101010101100000111011110001101110110101101000011001101012222211222222211221121212121111111222211221222111212212121221111122111111111111111111111111", "positions_angstrom": [[0.085, 1.847, 6.244], [1.144, 8.253, 9.293], [5.733, 1.923, 8.907], [1.642, 1.875, 10.757], [9.48, 2.924, 5.613], [9.494, 8.159, 6.184], [8.336, 3.964, 6.24], [1.799, 7.29, 15.821], [6.788, 7.422, 5.954], [2.835, 2.932, 11.138], [6.814, 1.736, 10.086], [3.989, 0.719, 12.938], [6.843, 3.628, 5.665], [3.275, 7.628, 11.974], [3.435, 8.832, 10.924], [2.179, 4.271, 11.666], [4.814, 7.951, 14.13], [8.524, 9.414, 12.309], [8.656, 5.58, 6.136], [7.004, 0.309, 10.893], [0.212, 9.227, 6.535], [0.118, 2.201, 11.178], [4.4, 2.756, 8.512], [2.23, 6.923, 14.229], [8.275, 7.118, 6.616], [8.812, 7.624, 9.665], [1.919, 9.167, 10.411], [4.267, 8.167, 5.173], [3.259, 9.254, 5.923], [3.869, 7.798, 8.291], [1.657, 8.867, 5.812], [5.261, 3.991, 5.926], [9.793, 0.812, 11.094], [7.404, 7.218, 13.467], [5.63, 3.583, 13.828], [4.216, 2.88, 5.301], [4.199, 10.056, 11.681], [6.926, 3.372, 12.784], [3.679, 7.085, 13.434], [3.676, 3.299, 9.804], [1.594, 2.156, 5.695], [10.28, 0.24, 6.048], [2.362, 7.375, 8.719], [4.466, 8.273, 9.75], [2.705, 0.285, 13.76], [8.092, 7.309, 8.236], [8.212, 1.67, 9.258], [3.826, 2.143, 12.169], [8.044, 6.85, 10.864], [3.715, 9.208, 7.494], [8.217, 6.291, 12.42], [8.724, 9.241, 9.733], [5.203, 6.975, 5.852], [7.868, 5.484, 16.061], [8.313, 3.641, 7.82], [6.594, 2.807, 11.284], [8.591, 10.265, 10.963], [0.012, 2.103, 7.846], [10.421, 7.292, 9.778], [4.516, 6.73, 7.292], [3.172, 1.799, 5.972], [5.078, 5.465, 5.226], [3.427, 1.845, 7.583], [2.906, 3.843, 14.795], [9.983, 3.285, 10.09], [3.462, 0.288, 5.416], [4.916, 3.97, 7.538], [7.9, 2.453, 13.67], [7.635, 4.791, 12.475], [9.313, 2.744, 8.714], [4.344, 4.495, 14.399], [0.502, 9.185, 8.154], [5.515, 9.393, 16.902], [4.208, 3.657, 21.968], [1.731, 1.902, 23.725], [4.54, 5.407, 23.779], [9.79, 1.9, 23.78], [1.731, 5.404, 23.726], [4.985, 5.186, 15.728], [6.746, 7.282, 19.599], [3.097, 8.904, 22.252], [6.98, 8.905, 23.724], [5.685, 7.153, 23.354], [0.434, 3.649, 23.355], [4.208, 0.155, 21.968], [1.68, 7.154, 21.767], [0.433, 7.15, 23.354], [0.389, 5.503, 19.554], [10.493, 2.797, 12.671], [0.436, 0.15, 23.355], [8.348, 8.903, 22.252], [-0.03, 3.951, 14.916], [2.729, 3.665, 17.957], [9.46, 0.151, 21.967], [4.109, 5.401, 18.589], [6.93, 7.15, 21.767], [2.925, 8.837, 20.094], [1.731, 8.902, 23.725], [0.018, 3.701, 17.806], [6.982, 5.405, 23.727], [7.904, 3.661, 18.12], [0.844, 1.832, 16.128], [6.685, 3.769, 19.734], [5.302, 3.786, 18.163], [7.837, 0.346, 17.963], [1.455, 7.197, 19.728], [1.358, 3.662, 19.608], [3.096, 5.406, 22.253], [5.683, 0.153, 23.355], [4.539, 8.903, 23.779], [6.978, 1.902, 23.724], [6.694, 0.264, 16.247], [9.116, 2.075, 18.204], [9.791, 5.401, 23.777], [1.68, 3.653, 21.769], [5.547, 9.062, 19.522], [8.347, 1.9, 22.253], [8.347, 5.401, 22.252], [4.537, 1.906, 23.78], [5.534, 5.483, 19.997], [2.852, 2.068, 20.02], [8.007, 8.905, 20.216], [9.458, 3.649, 21.968], [8.102, 1.949, 20.065], [3.097, 1.905, 22.252], [6.93, 0.152, 21.768], [3.105, 0.195, 17.9], [5.682, 3.654, 23.356], [9.734, 2.058, 14.543], [6.927, 3.654, 21.769], [8.031, 5.417, 20.036], [1.68, 0.155, 21.768], [9.458, 7.152, 21.965], [3.991, 8.717, 18.159], [5.244, 6.995, 18.0], [2.861, 5.195, 20.159], [6.892, 0.032, 19.734], [10.242, 0.156, 14.39], [4.209, 7.155, 21.966], [9.79, 8.9, 23.779], [4.139, 1.993, 18.305], [0.444, 8.666, 19.038], [1.399, 3.763, 16.286], [5.581, 1.672, 19.586], [7.807, 7.355, 17.97], [0.218, 1.884, 19.43], [9.174, 5.641, 17.952], [6.41, 7.22, 15.951], [0.926, 4.962, 13.199], [6.294, 9.236, 12.885], [1.741, -0.154, 15.606], [4.137, 5.555, 13.203], [8.423, 1.94, 16.151], [9.396, 8.566, 14.171], [5.383, 0.572, 13.753], [2.819, 6.977, 18.325], [9.78, 6.434, 12.865], [1.462, 0.052, 19.575], [0.52, 8.273, 15.692], [5.367, 1.7, 16.628], [6.734, 3.661, 16.126], [1.353, 5.858, 16.41], [7.43, 9.355, 14.996], [2.953, 8.34, 16.308]]}, "notes_on_the_results": {"known_limit": "Where our DFT code holds a lanthanide's 4f shell in the core, it uses pslibrary's PAW files with an added f projector. That projector was set by agreement with VASP, so a repeat in VASP isn't wholly independent. "}, "run_times": ["melt and quench of 2 cells with the learned potential PET-MAD, 64 runs (164 atoms): 3,923 to 6,856 s each on 4 vCPUs (AMD EPYC).", "r²SCAN relaxation in VASP, 127 runs (164 atoms): 1,276 to 7,498 s each on 16 vCPUs (AMD EPYC, Intel Xeon).", "HSE06 single point in VASP, 4 runs (164 atoms): 1,474 to 2,266 s each on 16 vCPUs (AMD EPYC)."]}